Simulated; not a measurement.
{"formula": "Sc2Ti2O5Se2", "space_group": "I4/mmm", "property": "band gap under pressure", "method": {"name": "r²SCAN, from cells of slightly less and more volume with the shape and atoms relaxed, at 0 K", "program": "dft", "known_error": "In our tests of r²SCAN on nine mostly stiff crystals without moments, the gap's dE/d ln V was on average 1.0 eV from the measured one and its dE/dP 7 meV per GPa, though a soft crystal's error per GPa can be many times that."}, "caution": "Some of these results are doubtful; see the notes after them.", "values": {"gap_slope_with_pressure_meV_per_GPa": null, "gap_slope_with_log_volume_eV": 0.95, "least_direct_gap_slope_with_log_volume_eV": 0.95, "hydrostatic_bulk_modulus_GPa": null}, "structure": {"cell": {"a": 3.654, "c": 25.48}, "sites": [["Sc", "4e", 0, 0, 0.3531], ["Ti", "4e", 0, 0, 0.0709], ["O", "2a", 0, 0, 0], ["O", "8g", 0, 0.5, 0.0921], ["Se", "4e", 0, 0, 0.1924]], "relaxed_in": "r²SCAN", "starting_structure": "a calculated one from the Alexandria database"}, "ground_state": {"method": "r²SCAN", "program": "dft", "energy_above_hull_meV_per_atom": 72, "band_gap_eV": 0.59, "magnetic_order": "none"}, "notes_on_the_results": {"notes": ["With 2% less and more volume (steps of 0.02 in ln V), and the shape and atoms relaxed, the pressure changes by +0.56 and −0.43 GPa, which is a bulk modulus of 24.7 GPa. Each 1% of volume changes a by 0.02% and c by 0.97%. Since layers, chains and molecules are too easily squeezed without dispersion forces, that modulus can't be trusted, and nor can a slope per GPa, so neither counts as a result.", "The r²SCAN gap changes by −20 meV when squeezed and by +18 meV when stretched, so dE/d ln V is 0.95 eV and dE/dP is −38.6 meV per GPa.", "The gap stays direct, so the least direct gap has nearly the same slope.", "A slope of under 1 eV in the volume is within the method's error, so even its sign is unsure.", "The remaining notes are on the crystal's structure and ground state.", "At its size, the gap in r²SCAN is typically 20 to 40% too narrow, by our tests, and can be under half the real one."]}, "run_times": {"this_property": ["r²SCAN relaxation in a fixed cell, 5 runs (11 atoms, 200 k-points): from 13 s (1 step) to 28 s (5 steps) on 4 vCPUs (AMD EPYC), summing to 1.7 min.", "r²SCAN single point with band energies, 3 runs (11 atoms, 144 k-points, bands at 29 k-points): 9 to 10 s each on 4 vCPUs (AMD EPYC), summing to 29 s.", "Together these used 8.7 vCPU-minutes."]}}